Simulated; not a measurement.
{"what": "Modifying a surface, as before an etch: added S, on bare Ag(111)", "coverage": "9 S atoms in the cell, which is 10.4 per nm², or 3/4 for each (1×1) cell of the unreconstructed face", "series": "The coverage changes, through 1, 3, 4, 6, 9 and 12 in the cell.", "method": "Plane-wave PAW DFT in our DFT code, with a smooth cutoff centred on 570 eV, a shifted 4×4 mesh, a dipole correction, and Gaussian smearing of 0.2 eV, extrapolated to zero. Slabs and gases were relaxed in r²SCAN+rVV10. RPBE and rev-vdW-DF2 are single points on the r²SCAN+rVV10 structures and lattice, and of those only rev-vdW-DF2 has dispersion. The cell keeps the untreated lattice, so a modified layer can be strained. Energies have no zero-point, thermal or spin–orbit terms, and none is a barrier. Each slab's energy had a search for lower electronic states, spin-polarised ones included. Each gas is the lowest of a few shapes, in each functional's own lowest spin, which needn't be the measured ground state.", "starting_surface": "Ag₆₀, over 86.3 Å². The slab was cut from the bulk crystal, with 5 atomic layers. The lowest 2 are held at the bulk's places.", "search": "Basin hopping with short anneals, on the learned potentials PET-MAD-XS and PET-MAD-S (1.6), which have no spin, tried 8,686 structures, with the added atoms on the surface, in its bonds and beneath it. From the lowest, 400 more were tried on another learned potential. The lowest structures on like materials, at a lower coverage (repeated at other sites) and with other added elements were also tried here, first on a learned potential. The surface's own atoms could move, but none was added or lost. A structure didn't count if a molecule had come off, if two like added atoms had bonded, if one lay among the held atoms, or if it stood over 6 Å above the starting top. DFT calculated 20 of them and relaxed 9, with PET-MAD-S choosing the optimiser's steps. DFT ranked them without spin, apart from the few that had a search for lower states. The lowest in this cell needn't be the real surface's form, nor one that it can reach.", "known_errors": "This kind's check against measurements passed for structures, and missed for energies and levels. In r²SCAN+rVV10, 25 bond lengths of adatoms on metals, Si and Ge were off by a mean 1.3% (0.03 Å), and the commonest site was right in all 30 layers, though for I on Ni(100) the lowest structure was a rebuilt one, and not the measured overlayer. It overbound H, O, Cl and I on metals by a mean 12% of the bond to the free atom (0.41 eV in 14 cases, against a mark of 8%), and by 28% in the four with a halogen. On those 14, rev-vdW-DF2 erred by 12% and RPBE by 5%. They take the lowest calculated coverage, which can be below the measured one. In r²SCAN+rVV10, eight changes of a work function, ionisation energy or electron affinity were off by a mean 38% (0.51 eV, against a mark of 25%), and 11 of 12 measured signs were right. The largest error was 87% (2.6 eV), for O on diamond, where the search found a rebuilt layer that the real surface needn't have. Against nine measured enthalpies of reactions among main-group gases, the bare electronic energies were off by a mean 2% (0.16 eV) in r²SCAN+rVV10, 8% in RPBE, 5% in rev-vdW-DF2 and 2% in HSE06. Against four of tungsten's fluorides, which also lack spin–orbit coupling, r²SCAN+rVV10 overbound by a mean 7% (0.9 eV). Removal energies haven't been checked against measurements, and aren't etch rates. They can jump by several eV between coverages, with how well the hole heals. Of about 1,600 whose remaining atoms another calculation also reached, a fifth were over 10% lower with the rest in its lowest known form. RPBE's removal energies can be far below the others'. In one test each on Si, TiN and HfO₂, relaxing the slabs in RPBE at its own volume raised them by 1, 5 and 19% (up to 0.65 eV), which closed under a fifth of that difference. A second search, twice as hard and from another seed, ended over 0.05 eV a cell above or below the first in 3 of 78 plain overlayers, and in 33 of 76 rebuilt layers. Those 33 differed by a median 3% of the mean reaction energy (0.04 eV), and four by over 10%. On the same structures and one k-point, VASP differed from our DFT code by a mean 0.7% in both 173 reaction energies (0.01 eV) and 100 removal energies (0.03 eV). Lower structures can still have been missed. A rebuilt layer's shift of levels depends on the structure that its search ended in, which all the methods share. In 76 such layers a second search moved it by a mean 22% (0.24 eV) in r²SCAN+rVV10, and by up to 2 eV, with a change of sign. It moved 78 plain overlayers' shifts by a mean 4%, and seven of those by 0.05 to 0.5 eV. ", "lowest_structure_in_r²SCAN+rVV10": "Back bonds broken in the cell: 45. Added atoms that lie beneath a neighbour: 5. Atoms other than H, N, O, S and halogens that lie over 1.2 Å from the starting places that they best match: 11 Ag (up to 5.4 Å; 4 lifted by over 1.5 Å, and at most 5.2). With so many moved, another matching of the atoms could give far fewer broken and new bonds. New bonds among the surface's own atoms: 5 Ag–Ag.", "reaction_energies_eV (negative is downhill)": [{"reaction": "1/2 S₂(g) → S(surface)", "mean_from_the_starting_surface": {"r²SCAN+rVV10": -1.22, "RPBE": -0.69, "rev-vdW-DF2": -1.07}, "methods_on_its_sign": "they agree", "mean_from_6_to_9_in_the_cell": {"r²SCAN+rVV10": -0.99, "RPBE": -0.57, "rev-vdW-DF2": -0.88}}, {"reaction": "S(g) → S(surface)", "mean_from_the_starting_surface": {"r²SCAN+rVV10": -3.65, "RPBE": -3.03, "rev-vdW-DF2": -3.53}, "methods_on_its_sign": "they agree"}, {"reaction": "H₂S(g) → S(surface) + H₂(g)", "mean_from_the_starting_surface": {"r²SCAN+rVV10": -0.41, "RPBE": 0.08, "rev-vdW-DF2": -0.3}, "methods_on_its_sign": "they disagree, though the two with dispersion agree"}], "taking_off_an_atom": {"about": "The energy to take one atom of the surface into the gas, alone or with ligands from within 5 Å. PET-MAD-S ranked up to 12 unlike atoms that have enough within that reach, mostly with only their own and the nearest others, and DFT relaxed what the easiest of those left behind. That had no further search, so each value is an upper bound on its reaction's energy in this cell. A lone atom was taken from a modified site. Bonds and moves are net changes, since a like atom can drop into the hole. Only these products were tried.", "from_this_surface": [{"leaves_as": "Ag(g)", "its_unpaired_electrons_in_r²SCAN+rVV10": 1, "energy_eV": {"r²SCAN+rVV10": 3.42, "RPBE": 2.14, "rev-vdW-DF2": 2.92}, "methods_on_the_sign": "they agree", "bonds_cut": {"Ag–Ag": 6, "Ag–S": 2}, "net_bonds_gained_by_the_rest": {"Ag–Ag": 2, "Ag–S": -2}, "atoms_tried": 12, "largest_move_of_the_rest_Å": 1.14}], "from_the_starting_surface": [{"leaves_as": "Ag(g)", "its_unpaired_electrons_in_r²SCAN+rVV10": 1, "energy_eV": {"r²SCAN+rVV10": 3.88, "RPBE": 2.57, "rev-vdW-DF2": 3.41}, "methods_on_the_sign": "they agree", "bonds_cut": {"Ag–Ag": 9}, "atoms_tried": 1, "largest_move_of_the_rest_Å": 0.06}]}, "the_modified_layer": {"about": "All in r²SCAN+rVV10, as means over each group. For the surface's own atoms, two numbers are the values before and after the modification. Bonds are judged by distance. A back bond joins two of the starting surface's atoms, other than H and terminal groups, and counts as broken once it's 25% longer or another atom has gone into it. ICOHP (more negative for a stronger covalent bond, and not a bond energy) and the bond order ICOBI come from our DFT code's own, still provisional projection, and compare only between bonds of the same elements. Bader's charges are left out where their basins are in doubt. Löwdin's depend on the projection, and show only trends.", "added_atoms": [{"atoms": "4 S, bonded to 6 Ag, with at least one of those over 0.6 Å above it", "height_over_those_Å": 0.53, "Bader_charge_e": -0.7, "Löwdin_charge_e": -0.82, "S–Ag": {"length_Å": 2.644, "range_Å": [2.43, 2.94], "ICOHP_eV": -1.1, "ICOBI": 0.18}}, {"atoms": "2 S, bonded to 4 Ag", "height_over_those_Å": 1.06, "Bader_charge_e": -0.61, "Löwdin_charge_e": -0.7, "S–Ag": {"length_Å": 2.457, "range_Å": [2.38, 2.58], "ICOHP_eV": -1.94, "ICOBI": 0.37}}, {"atoms": "2 S, bonded to 5 Ag", "height_over_those_Å": 1.14, "Bader_charge_e": -0.65, "Löwdin_charge_e": -0.72, "S–Ag": {"length_Å": 2.535, "range_Å": [2.4, 2.78], "ICOHP_eV": -1.61, "ICOBI": 0.3}}, {"atoms": "1 S, bonded to 5 Ag, with at least one of those over 0.6 Å above it", "height_over_those_Å": 0.19, "Bader_charge_e": -0.69, "Löwdin_charge_e": -0.8, "S–Ag": {"length_Å": 2.529, "range_Å": [2.37, 2.64], "ICOHP_eV": -1.47, "ICOBI": 0.24}}], "lowest_and_highest_added_atom_over_the_starting_top_Å": [-2.36, 3.48], "mean_distance_to_the_nearest_like_added_atom_Å": {"S": 3.9}, "the_surface's_atoms": [{"atoms": "10 Ag, bonded to 1 S of the added atoms", "rise_Å": 0.0, "Bader_charge_e": [0.02, 0.11], "change_of_Löwdin_charge_e": 0.12, "back_bonds_an_atom": {"before": 12.0, "kept": 9.9, "broken": 2.1}, "kept_back_bonds": {"to": "Ag", "length_Å": [2.88, 2.895], "ICOHP_eV": [-0.6, -0.59], "ICOBI": [0.084, 0.086]}}, {"atoms": "7 Ag, bonded to 2 S of the added atoms", "rise_Å": 0.25, "Bader_charge_e": [0.0, 0.26], "change_of_Löwdin_charge_e": 0.3, "back_bonds_an_atom": {"before": 10.3, "kept": 7.0, "broken": 3.3, "new": {"Ag": 0.4}}, "kept_back_bonds": {"to": "Ag", "length_Å": [2.881, 2.965], "ICOHP_eV": [-0.61, -0.49], "ICOBI": [0.09, 0.07]}}, {"atoms": "4 lifted Ag, bonded to 2 S of the added atoms", "rise_Å": 3.2, "Bader_charge_e": [-0.01, 0.33], "change_of_Löwdin_charge_e": 0.37, "back_bonds_an_atom": {"before": 9.8, "kept": 3.5, "broken": 6.2, "new": {"Ag": 1.2}}, "kept_back_bonds": {"to": "Ag", "length_Å": [2.882, 3.052], "ICOHP_eV": [-0.65, -0.34], "ICOBI": [0.105, 0.053]}}, {"atoms": "5 Ag, bonded to 3 S of the added atoms", "rise_Å": 0.89, "Bader_charge_e": [-0.02, 0.34], "change_of_Löwdin_charge_e": 0.4, "back_bonds_an_atom": {"before": 9.0, "kept": 5.0, "broken": 4.0, "new": {"Ag": 0.4}}, "kept_back_bonds": {"to": "Ag", "length_Å": [2.881, 2.984], "ICOHP_eV": [-0.63, -0.42], "ICOBI": [0.101, 0.062]}}], "broken_back_bonds_in_the_cell": 45}, "levels_eV": {"work_function_before_and_after": {"r²SCAN+rVV10": [4.5, 5.24], "RPBE": [4.26, 4.94], "rev-vdW-DF2": [4.74, 5.29]}, "its_change": {"r²SCAN+rVV10": 0.73, "RPBE": 0.68, "rev-vdW-DF2": 0.55}}, "other_structures": {"others_that_r²SCAN+rVV10_relaxed_to_within_0.01_to_0.2_eV_a_cell": 2, "some_with_other_sites_or_bonds (which needn't be the next lowest)": [{"r²SCAN+rVV10_energy_above_this_one_eV_a_cell": 0.1, "added_atoms": "3 S bonded to 4 Ag; 2 S bonded to 5 Ag, with at least one of those over 0.6 Å above it; 1 S bonded to 5 Ag; 1 S bonded to 6 Ag; 1 S bonded to 6 Ag, with at least one of those over 0.6 Å above it; 1 S bonded to 7 Ag, with at least one of those over 0.6 Å above it. Broken bonds of the surface's own: 45. New ones: 6."}]}, "structure": {"about": "Relaxed in r²SCAN+rVV10, in Cartesian Å, and without its 24 deepest atoms.", "cell": [[9.985, 0.0, 0.0], [-4.993, 8.648, 0.0], [0.0, 0.0, 29.0]], "added": ["S -1.20 7.27 14.88", "S 7.71 1.04 14.21", "S 4.85 4.87 13.80", "S 1.22 3.30 13.74", "S -3.81 8.49 11.18", "S 2.11 7.16 11.14", "S -2.24 4.67 11.12", "S 4.35 1.20 11.06", "S 0.98 3.99 9.03"], "others": ["Ag -0.03 5.28 14.26", "Ag -2.97 5.92 13.96", "Ag 0.82 8.21 13.94", "Ag 6.24 2.90 13.86", "Ag 2.44 5.37 12.84", "Ag -1.14 3.08 12.71", "Ag -1.80 8.26 12.70", "Ag 9.34 0.27 12.63", "Ag 4.39 3.56 11.66", "Ag 5.26 6.18 11.60", "Ag 6.89 1.20 11.58", "Ag -0.16 6.07 11.46", "Ag 1.38 3.18 11.32", "Ag 8.31 2.84 9.29", "Ag 3.36 5.73 9.28", "Ag 5.82 4.34 9.14", "Ag 8.29 0.00 9.10", "Ag 0.79 1.38 9.07", "Ag 3.37 2.88 9.05", "Ag -1.66 8.61 9.00", "Ag 5.80 7.18 8.99", "Ag 5.86 1.47 8.97", "Ag 0.81 7.18 8.95", "Ag -1.62 5.78 8.95", "Ag 4.96 5.74 6.75", "Ag 7.52 1.45 6.75", "Ag -0.03 2.88 6.72", "Ag 7.47 4.30 6.71", "Ag 2.50 4.34 6.71", "Ag 2.52 7.21 6.71", "Ag -2.50 7.20 6.69", "Ag 4.99 8.64 6.69", "Ag 4.99 2.88 6.69", "Ag 2.50 1.43 6.68", "Ag 0.01 8.64 6.68", "Ag 0.00 5.77 6.65"]}, "run_times": ["r²SCAN+rVV10 relaxation of the starting surface in our DFT code, with other functionals' single points (60 atoms): 1,035 s on 16 vCPUs (AMD EPYC).", "r²SCAN+rVV10 relaxations of a gas in our DFT code, with other functionals' single points, 5 runs (1 to 3 atoms): 29 to 671 s each on 8 vCPUs (AMD EPYC).", "relaxations with the treatment undone, on the learned potential PET-MAD-S (1.6): 21 s on 32 vCPUs (AMD EPYC).", "r²SCAN+rVV10 relaxations of the surfaces that products leave behind, in our DFT code, with other functionals' single points, 2 runs (59 to 68 atoms): 558 to 906 s each on 32 vCPUs (AMD EPYC).", "basin hopping on the learned potentials PET-MAD-XS and PET-MAD-S (1.6), 2 runs (69 atoms): 939 to 1,343 s each on 16 vCPUs (AMD EPYC, Intel Xeon).", "random changes to structures, with no calculation, 2 runs: 7 s each on 4 vCPUs (AMD EPYC).", "relaxations with a learned potential, and not DFT, 5 runs (69 atoms): 1 to 29 s each on one shared H100.", "r²SCAN+rVV10 relaxations of a coverage's candidates in our DFT code, with other functionals' single points (69 atoms): 2,190 s on 32 vCPUs (AMD EPYC)."]}